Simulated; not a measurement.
{"formula": "Sc4BiAsSe2", "space_group": "P2/m", "property": "optical response and colour of a metal", "method": {"name": "r²SCAN", "program": "dft", "known_error": "In our tests on 21 metals, its reflectance near 633 nm missed the measured one by 4 percentage points in the median, but by 19 to 28 in copper, TiN and AuAl₂, and in an earlier test by 38 in VN."}, "notes": ["The spectrum is that of independent particles, without local fields or spin–orbit coupling. The free electrons' damping isn't calculated, but taken as 0.1 eV. The transitions between bands are smeared by 0.1 eV, and their lifetimes, which would smooth peaks and dips, are left out.", "A reflectance is a flat surface's at normal incidence, and the colour is that of its mirror reflection in daylight. They and ε are means over polarisations. The film is free-standing and has that mean ε, and the sunlight is AM1.5G. The sphere is far smaller than the wavelength, and a value for a range is a mean over photon energy. The dip is the lowest clear local minimum from 390 to 750 nm, and its place is only rough.", "The lowest plasmon is taken as the first energy at which ε₁ rises through zero with an ε₂ under 2, or under 5 if that zero is sharp. The strongest peak of energy loss can lie far higher. Over 8 eV ε₁ often grazes zero, so the plasmon can be many eV wide, and another zero could have counted. Its energy hasn't been tested against measurement."], "structure": {"cell": {"a": 6.847, "b": 3.949, "c": 6.926, "beta": 109.27}, "sites": [["Sc", "2m", 0.2449, 0, 0.7314], ["Sc", "2n", 0.2592, 0.5, 0.2728], ["Bi", "1a", 0, 0, 0], ["As", "1f", 0, 0.5, 0.5], ["Se", "1e", 0.5, 0.5, 0], ["Se", "1g", 0.5, 0, 0.5]], "relaxed_in": "r²SCAN", "starting_structure": "a calculated one from the Alexandria database"}, "values": {"unscreened_plasma_energy_of_free_electrons_eV": 3.68, "least_unscreened_plasma_energy_over_polarisations_eV": 3.04, "polarisation_of_plasmon_and_onset": "in the direction in which the crystal conducts best", "lowest_plasmon_eV": 17.34, "interband_onset_eV": null, "reflectance_percent": {"450 nm": 35, "550 nm": 34, "633 nm": 34, "650 nm": 34}, "permittivity_at_633_nm": {"ε1": 5.5, "ε2": 9.1}, "dip_in_reflectance": {"wavelength_nm": 550, "reflectance_percent": 34}, "interband_ε2": {"0.5 eV": 9.8, "0.75 eV": 5.8, "1 eV": 10, "1.25 eV": 9.1, "1.5 eV": 8.9, "2 eV": 9.0, "3 eV": 10, "5 eV": 8.1}, "colour_CIELAB": {"L*": 65, "a*": 1, "b*": -1, "C*": 2}, "sunlight_absorbed_by_an_opaque_piece_percent": 59, "daylight_through_a_10_nm_film_percent": 43, "width_of_hyperbolic_range_eV": 0.02, "absorption_of_a_small_sphere_in_water_um2_per_um3": {"400 to 700 nm": 14, "700 to 1350 nm": 11}, "mean_interband_ε2_from_800_to_2500_nm": 8.3}, "ground_state": {"method": "r²SCAN", "program": "dft", "energy_above_hull_meV_per_atom": 60, "magnetic_order": "none"}, "notes_on_the_results": {"notes": ["The free electrons' plasma energy is 3.68 eV (4.1 along a, 3.9 along b and 3.0 perpendicular to the ab plane). The plasmon is given for light polarised in the direction in which the crystal conducts best. That polarisation's ε₁ first rises through zero at 1.19 eV, but with an ε₂ of 6.7 that is too damped to count as a plasmon. The lowest zero that is sharp, or has little loss, is the plasmon at 17.34 eV.", "Up to 8 eV, the mean ε₂ of the transitions between bands has a local peak of 11 at 3.2 eV. For light polarised in the direction in which the crystal conducts best, the ε₂ of the transitions between bands is already over 1 at 0.3 eV, the lowest energy that is looked at, so no onset is given. A clear window, in which it stays under 1 just above the plasmon, is looked for only where the plasmon lies under 5 eV.", "At 633 nm, depending on the polarisation, the reflectance runs from 30 to 39%, a contrast of 9 points.", "Between 0.5 and 5 eV, a small sphere of it in water absorbs with its most prominent peak at 1.11 eV, where its cross-section for each volume is 13 μm² per μm³ and ε is −2.1 + 6.4i for the polarisation that absorbs most. By 5 eV that cross-section has risen further, to 48. The sphere's plasmon needs ε₁ near −3.5 and a small ε₂.", "From 5.36 eV to 6.13 eV, ε₁ is negative for one polarisation and positive for another, and that is the widest of several such stretches. But to count as hyperbolic it has to be larger in size than ε₂ in both, and no such range is 0.05 eV wide. Within that stretch it comes nearest at 5.56 eV, where ε is −0.86 + 7.6i along b and 1.7 + 7.1i nearly perpendicular to the bc plane."]}, "run_times": {"this_property": ["r²SCAN single point with independent-particle optics (8 atoms, 336 k-points, 168-point k-mesh for the optics, 125 bands, k·p interpolation between the k-points): 1.7 min on 4 vCPUs (Intel Xeon)."]}}